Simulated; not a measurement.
{"formula": "VBr3F6", "space_group": "P-1", "property": "electric field gradients and quadrupole couplings", "method": {"name": "r²SCAN+rVV10", "program": "dft", "known_error": "In our tests on 74 crystals, 83 quadrupole couplings of various elements lay typically 10% from the measured ones, and within 25% four times in five, though small ones can be far off."}, "notes": ["The gradients are for atoms at rest. Vzz is the tensor's principal value of largest size. A coupling is the size of eQVzz/h, for the isotope's tabulated quadrupole moment Q (Stone, IAEA, INDC(NDS)-0833, 2021). A site's number counts its element's sites in the structure's order."], "caution": "The crystal's structure or ground state is in some doubt; see the notes after the results.", "structure": {"cell": {"a": 5.302, "b": 7.586, "c": 9.647, "alpha": 89.27, "beta": 79.73, "gamma": 79.75}, "sites": [["V", "2i", 0.0487, 0.2373, 0.1975], ["Br", "2i", 0.3123, 0.2315, 0.5302], ["Br", "2i", 0.3251, 0.1806, 0.769], ["Br", "2i", 0.4019, 0.6343, 0.1777], ["F", "2i", 0.0176, 0.0328, 0.2846], ["F", "2i", 0.1674, 0.6411, 0.6632], ["F", "2i", 0.1948, 0.7784, 0.898], ["F", "2i", 0.1078, 0.4468, 0.1175], ["F", "2i", 0.2902, 0.1219, 0.0623], ["F", "2i", 0.3172, 0.2538, 0.2941]], "relaxed_in": "r²SCAN+rVV10", "starting_structure": "a guess, made by putting other elements into another crystal's structure, and relaxing or resizing it with learned potentials"}, "values": {"sites": {"V": {"Vzz_1e21_V_per_m2": -2.8, "asymmetry": 0.09, "isotope": "51V", "quadrupole_coupling_size_MHz": 3.53, "highest_NQR_line_MHz": 0.755}, "Br1": {"Vzz_1e21_V_per_m2": 127, "asymmetry": 0.09, "Vzz_axis": "along its bonds to Br and F", "isotope": "79Br", "quadrupole_coupling_size_MHz": 947, "highest_NQR_line_MHz": 474}, "Br2": {"Vzz_1e21_V_per_m2": -89.1, "asymmetry": 0.38, "Vzz_axis": "at 90° to its shortest bond (to Br)", "isotope": "79Br", "quadrupole_coupling_size_MHz": 665, "highest_NQR_line_MHz": 340}, "Br3": {"Vzz_1e21_V_per_m2": 122, "asymmetry": 0.09, "Vzz_axis": "along its bonds to Br and F", "isotope": "79Br", "quadrupole_coupling_size_MHz": 910, "highest_NQR_line_MHz": 456}, "F1": {"Vzz_1e21_V_per_m2": 6.91, "asymmetry": 0.32}, "F2": {"Vzz_1e21_V_per_m2": 5.51, "asymmetry": 0.09}, "F3": {"Vzz_1e21_V_per_m2": 5.68, "asymmetry": 0.4}, "F4": {"Vzz_1e21_V_per_m2": 7.69, "asymmetry": 0.6}, "F5": {"Vzz_1e21_V_per_m2": 5.86, "asymmetry": 0.22}, "F6": {"Vzz_1e21_V_per_m2": 9.69, "asymmetry": 0.44}}}, "ground_state": {"method": "r²SCAN+rVV10", "program": "dft", "energy_above_hull_meV_per_atom": 4, "magnetic_order": "none"}, "notes_on_the_results": {"notes": ["By Löwdin's projections, Br1's p orbital along the axis of Vzz holds 0.91 electrons, and the two across it 1.95 each on average; Br2's p orbital along the axis of Vzz holds 1.98 electrons, and the two across it 1.28 each on average; Br3's p orbital along the axis of Vzz holds 0.94 electrons, and the two across it 1.95 each on average. These counts move charge from anions to cations, so they compare only between sites with like neighbours, and to about 0.03 electron. In our tests such counts followed large changes of a gradient, but not always those of about 10%.", "The remaining notes are on the crystal's structure and ground state.", "The crystal's relaxation moved far from the starting structure.", "In our tests on crystals of molecules, so narrow a gap in r²SCAN+rVV10 was typically 25 to 40% narrower than HSE06's."]}, "run_times": {"this_property": ["r²SCAN+rVV10 single point with electric field gradients (20 atoms, 112 k-points): 24 s on 16 vCPUs (Intel Xeon).", "r²SCAN+rVV10 single point (20 atoms, 112 k-points): 30 s on 16 vCPUs (Intel Xeon).", "Together these used 14 vCPU-minutes."]}}